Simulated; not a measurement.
{"series": "Core levels of the products of the adsorption of compounds of Al on Si(100)-(2×1), with one F on each dimer atom", "what_changes": "the ligands", "about": "These values are gathered from the members' own records, and the series may have further members that aren't given here. A pair of members is compared in the methods that have both. The methods disagree on it if two put it in opposite orders, each by more than any stated margin, and it's otherwise too close to tell if one is within that margin. Signs are counted likewise. A percentage is null where the mean size is within the margin. Agreement between methods doesn't show that they're right.", "quantities": [{"quantity": "Al 2p3/2 binding energy from the clean face's vacuum level, in eV", "methods_and_checks": ["Plane-wave PAW DFT in VASP 6.6.1, as the difference of total energies with and without a core hole, corrected on a surface for the hole's periodic images. Each functional takes the same structure, which r²SCAN+rVV10 in our DFT code relaxed, mostly from a learned potential's proposal. Each element's binding energies are tied to one measured line, so the functionals' agreement on their size shows little, and it's their changes between members that test them. The runs have a frozen core, and on our test molecules r²SCAN's 2p shifts of Al, Si, P and S were on average 6 to 7% larger than all-electron PySCF's, by up to 0.6 eV, and some metals' were off by as large a share or more. A small shift whose initial- and final-state parts nearly cancel can be off by a larger one. A member with unlike atoms of an element gives the sort that its note names. Unless the quantity names an element, that atom can be of another element from one member to the next, as the one that binds comes first. Outside metals each face has its own zero, its vacuum level, so a change of binding energy between faces includes that of their potentials, and spectra wouldn't show it as it stands. Members can differ in their site and coverage, and their own records have the known errors."], "members": [{"member": "AlCl3", "note": "2p3/2 of Al in AlCl2, bonded to 2 Cl, and to 2 F of the surface; its sort is unchecked against measurements", "r²SCAN": 81.44, "HSE06": 81.45, "PBEsol": 81.1}, {"member": "AlMe2Cl", "note": "2p3/2 of Al in CH3AlCl, bonded to C and Cl, and to 2 F of the surface; its sort is unchecked against measurements", "r²SCAN": 80.85, "HSE06": 80.86, "PBEsol": 80.6}, {"member": "AlMe3", "note": "2p3/2 of Al in C2H6Al, bonded to 2 C, and to 2 F of the surface; its sort is unchecked against measurements", "r²SCAN": 79.7, "HSE06": 79.7, "PBEsol": 79.52}, {"member": "AlMe2(OiPr)", "note": "2p3/2 of Al in C5H13AlO, bonded to 2 C and O, and to F of the surface; its sort is unchecked against measurements", "r²SCAN": 79.2, "HSE06": 79.18, "PBEsol": 79.03}, {"member": "AlEt3", "note": "2p3/2 of Al in C4H10Al, bonded to 2 C, and to 2 F of the surface; its sort is unchecked against measurements", "r²SCAN": 79.48, "HSE06": 79.49, "PBEsol": 79.31}], "agreement": {"margin": 0.1, "all methods": {"on_each_member's_sign": {"agree": 5, "disagree": 0}, "on_each_pair's_order": {"agree": 10, "disagree": 0}}, "HSE06 against r²SCAN": {"on_each_member's_sign": {"agree": 5, "disagree": 0}, "on_each_pair's_order": {"agree": 10, "disagree": 0}, "mean_difference": 0.002, "mean_absolute_difference_as_percent_of_the_mean_size": 0.0, "mean_absolute_difference_in_changes_between_members_as_percent_of_their_mean_size": 1.2}, "PBEsol against r²SCAN": {"on_each_member's_sign": {"agree": 5, "disagree": 0}, "on_each_pair's_order": {"agree": 10, "disagree": 0}, "mean_difference": -0.222, "mean_absolute_difference_as_percent_of_the_mean_size": 0.3, "mean_absolute_difference_in_changes_between_members_as_percent_of_their_mean_size": 7.2}}}, {"quantity": "shift of the named atom's line from the free molecule's, in eV", "methods_and_checks": ["Plane-wave PAW DFT in VASP 6.6.1, as the difference of total energies with and without a core hole, corrected on a surface for the hole's periodic images. Each functional takes the same structure, which r²SCAN+rVV10 in our DFT code relaxed, mostly from a learned potential's proposal. Each element's binding energies are tied to one measured line, so the functionals' agreement on their size shows little, and it's their changes between members that test them. The runs have a frozen core, and on our test molecules r²SCAN's 2p shifts of Al, Si, P and S were on average 6 to 7% larger than all-electron PySCF's, by up to 0.6 eV, and some metals' were off by as large a share or more. A small shift whose initial- and final-state parts nearly cancel can be off by a larger one. A member with unlike atoms of an element gives the sort that its note names. Unless the quantity names an element, that atom can be of another element from one member to the next, as the one that binds comes first. Outside metals each face has its own zero, its vacuum level, so a change of binding energy between faces includes that of their potentials, and spectra wouldn't show it as it stands. Members can differ in their site and coverage, and their own records have the known errors."], "members": [{"member": "AlCl3", "note": "2p3/2 of Al in AlCl2, bonded to 2 Cl, and to 2 F of the surface; counted from free AlCl3's Al bonded to 3 Cl; its sort is unchecked against measurements", "r²SCAN": -1.2, "HSE06": -1.19, "PBEsol": -1.31}, {"member": "AlMe2Cl", "note": "2p3/2 of Al in CH3AlCl, bonded to C and Cl, and to 2 F of the surface; counted from free AlMe2Cl's Al bonded to 2 C and Cl; its sort is unchecked against measurements", "r²SCAN": 0.39, "HSE06": 0.42, "PBEsol": 0.23}, {"member": "AlMe3", "note": "2p3/2 of Al in C2H6Al, bonded to 2 C, and to 2 F of the surface; counted from free AlMe3's Al bonded to 3 C; its sort is unchecked against measurements", "r²SCAN": 0.36, "HSE06": 0.4, "PBEsol": 0.21}, {"member": "AlMe2(OiPr)", "note": "2p3/2 of Al in C5H13AlO, bonded to 2 C and O, and to F of the surface; counted from free AlMe2(OiPr)'s Al bonded to O and 2 C; its sort is unchecked against measurements", "r²SCAN": -0.24, "HSE06": -0.25, "PBEsol": -0.34}, {"member": "AlEt3", "note": "2p3/2 of Al in C4H10Al, bonded to 2 C, and to 2 F of the surface; counted from free AlEt3's Al bonded to 3 C; its sort is unchecked against measurements", "r²SCAN": 0.57, "HSE06": 0.61, "PBEsol": 0.43}], "agreement": {"margin": 0.1, "all methods": {"on_each_member's_sign": {"agree": 5, "disagree": 0}, "on_each_pair's_order": {"agree": 9, "disagree": 0, "too_close_to_tell": 1}}, "HSE06 against r²SCAN": {"on_each_member's_sign": {"agree": 5, "disagree": 0}, "on_each_pair's_order": {"agree": 9, "disagree": 0, "too_close_to_tell": 1}, "mean_difference": 0.022, "mean_absolute_difference_as_percent_of_the_mean_size": 4.7, "mean_absolute_difference_in_changes_between_members_as_percent_of_their_mean_size": 3.1}, "PBEsol against r²SCAN": {"on_each_member's_sign": {"agree": 5, "disagree": 0}, "on_each_pair's_order": {"agree": 9, "disagree": 0, "too_close_to_tell": 1}, "mean_difference": -0.132, "mean_absolute_difference_as_percent_of_the_mean_size": 23.9, "mean_absolute_difference_in_changes_between_members_as_percent_of_their_mean_size": 3.8}}}, {"quantity": "Cl 2p3/2 binding energy from the clean face's vacuum level, in eV", "methods_and_checks": ["Plane-wave PAW DFT in VASP 6.6.1, as the difference of total energies with and without a core hole, corrected on a surface for the hole's periodic images. Each functional takes the same structure, which r²SCAN+rVV10 in our DFT code relaxed, mostly from a learned potential's proposal. Each element's binding energies are tied to one measured line, so the functionals' agreement on their size shows little, and it's their changes between members that test them. The runs have a frozen core, and on our test molecules r²SCAN's 2p shifts of Al, Si, P and S were on average 6 to 7% larger than all-electron PySCF's, by up to 0.6 eV, and some metals' were off by as large a share or more. A small shift whose initial- and final-state parts nearly cancel can be off by a larger one. A member with unlike atoms of an element gives the sort that its note names. Unless the quantity names an element, that atom can be of another element from one member to the next, as the one that binds comes first. Outside metals each face has its own zero, its vacuum level, so a change of binding energy between faces includes that of their potentials, and spectra wouldn't show it as it stands. Members can differ in their site and coverage, and their own records have the known errors."], "members": [{"member": "AlCl3", "note": "2p3/2 of Cl, bonded to Si of the surface; its sort is unchecked against measurements", "r²SCAN": 205.43, "HSE06": 205.45, "PBEsol": 205.36}, {"member": "AlMe2Cl", "note": "2p3/2 of Cl in CH3AlCl, bonded to Al; its sort is unchecked against measurements", "r²SCAN": 204.94, "HSE06": 204.96, "PBEsol": 204.9}], "agreement": {"margin": 0.1, "all methods": {"on_each_member's_sign": {"agree": 2, "disagree": 0}, "on_each_pair's_order": {"agree": 1, "disagree": 0}}, "HSE06 against r²SCAN": {"on_each_member's_sign": {"agree": 2, "disagree": 0}, "on_each_pair's_order": {"agree": 1, "disagree": 0}, "mean_difference": 0.02, "mean_absolute_difference_as_percent_of_the_mean_size": 0.0, "mean_absolute_difference_in_changes_between_members_as_percent_of_their_mean_size": 0.0}, "PBEsol against r²SCAN": {"on_each_member's_sign": {"agree": 2, "disagree": 0}, "on_each_pair's_order": {"agree": 1, "disagree": 0}, "mean_difference": -0.055, "mean_absolute_difference_as_percent_of_the_mean_size": 0.0, "mean_absolute_difference_in_changes_between_members_as_percent_of_their_mean_size": 6.1}}}, {"quantity": "shift from the substrate's own line, of a surface atom that the species has changed, in eV", "methods_and_checks": ["Plane-wave PAW DFT in VASP 6.6.1, as the difference of total energies with and without a core hole, corrected on a surface for the hole's periodic images. Each functional takes the same structure, which r²SCAN+rVV10 in our DFT code relaxed, mostly from a learned potential's proposal. Each element's binding energies are tied to one measured line, so the functionals' agreement on their size shows little, and it's their changes between members that test them. The runs have a frozen core, and on our test molecules r²SCAN's 2p shifts of Al, Si, P and S were on average 6 to 7% larger than all-electron PySCF's, by up to 0.6 eV, and some metals' were off by as large a share or more. A small shift whose initial- and final-state parts nearly cancel can be off by a larger one. A member with unlike atoms of an element gives the sort that its note names. Unless the quantity names an element, that atom can be of another element from one member to the next, as the one that binds comes first. Outside metals each face has its own zero, its vacuum level, so a change of binding energy between faces includes that of their potentials, and spectra wouldn't show it as it stands. Members can differ in their site and coverage, and their own records have the known errors."], "members": [{"member": "AlCl3", "note": "2p3/2 of surface Si bonded to 3 Si, and to Cl of the species; its sort is unchecked against measurements", "r²SCAN": 0.9, "HSE06": 0.91, "PBEsol": 0.82}, {"member": "AlMe2Cl", "note": "2p3/2 of surface Si bonded to 3 Si, and to C of the species; its sort is unchecked against measurements", "r²SCAN": 0.14, "HSE06": 0.12, "PBEsol": 0.11}, {"member": "AlMe3", "note": "2p3/2 of surface Si bonded to 3 Si, and to C of the species; its sort is unchecked against measurements", "r²SCAN": 0.14, "HSE06": 0.12, "PBEsol": 0.12}, {"member": "AlMe2(OiPr)", "note": "2p3/2 of surface Si bonded to 3 Si, and to O of the species; its sort is unchecked against measurements", "r²SCAN": 1.17, "HSE06": 1.18, "PBEsol": 1.06}, {"member": "AlEt3", "note": "2p3/2 of surface Si bonded to 3 Si, and to C of the species; its sort is unchecked against measurements", "r²SCAN": 0.06, "HSE06": 0.05, "PBEsol": 0.05}], "agreement": {"margin": 0.1, "all methods": {"on_each_member's_sign": {"agree": 4, "disagree": 0, "too_close_to_tell": 1}, "on_each_pair's_order": {"agree": 7, "disagree": 0, "too_close_to_tell": 3}}, "HSE06 against r²SCAN": {"on_each_member's_sign": {"agree": 4, "disagree": 0, "too_close_to_tell": 1}, "on_each_pair's_order": {"agree": 7, "disagree": 0, "too_close_to_tell": 3}, "mean_difference": -0.006, "mean_absolute_difference_as_percent_of_the_mean_size": 2.9, "mean_absolute_difference_in_changes_between_members_as_percent_of_their_mean_size": 3.0}, "PBEsol against r²SCAN": {"on_each_member's_sign": {"agree": 4, "disagree": 0, "too_close_to_tell": 1}, "on_each_pair's_order": {"agree": 7, "disagree": 0, "too_close_to_tell": 3}, "mean_difference": -0.05, "mean_absolute_difference_as_percent_of_the_mean_size": 10.4, "mean_absolute_difference_in_changes_between_members_as_percent_of_their_mean_size": 8.7}}}, {"quantity": "C 1s binding energy from the clean face's vacuum level, in eV", "methods_and_checks": ["Plane-wave PAW DFT in VASP 6.6.1, as the difference of total energies with and without a core hole, corrected on a surface for the hole's periodic images. Each functional takes the same structure, which r²SCAN+rVV10 in our DFT code relaxed, mostly from a learned potential's proposal. Each element's binding energies are tied to one measured line, so the functionals' agreement on their size shows little, and it's their changes between members that test them. The runs have a frozen core, and on our test molecules r²SCAN's 2p shifts of Al, Si, P and S were on average 6 to 7% larger than all-electron PySCF's, by up to 0.6 eV, and some metals' were off by as large a share or more. A small shift whose initial- and final-state parts nearly cancel can be off by a larger one. A member with unlike atoms of an element gives the sort that its note names. Unless the quantity names an element, that atom can be of another element from one member to the next, as the one that binds comes first. Outside metals each face has its own zero, its vacuum level, so a change of binding energy between faces includes that of their potentials, and spectra wouldn't show it as it stands. Members can differ in their site and coverage, and their own records have the known errors."], "members": [{"member": "AlMe2Cl", "note": "1s of C in CH3, bonded to 3 H, and to Si of the surface; its sort is unchecked against measurements", "r²SCAN": 289.95, "HSE06": 290.02, "PBEsol": 289.95}, {"member": "AlMe3", "note": "1s of C in CH3, bonded to 3 H, and to Si of the surface; its sort is unchecked against measurements", "r²SCAN": 289.94, "HSE06": 290.01, "PBEsol": 289.93}, {"member": "AlMe2(OiPr)", "note": "1s of C in C5H13AlO, bonded to 3 H and Al; its sort is unchecked against measurements", "r²SCAN": 288.87, "HSE06": 288.92, "PBEsol": 288.91}, {"member": "AlEt3", "note": "1s of C in C2H5, bonded to 2 H and C, and to Si of the surface; its sort is unchecked against measurements", "r²SCAN": 289.9, "HSE06": 289.99, "PBEsol": 289.94}], "agreement": {"margin": 0.1, "all methods": {"on_each_member's_sign": {"agree": 4, "disagree": 0}, "on_each_pair's_order": {"agree": 3, "disagree": 0, "too_close_to_tell": 3}}, "HSE06 against r²SCAN": {"on_each_member's_sign": {"agree": 4, "disagree": 0}, "on_each_pair's_order": {"agree": 3, "disagree": 0, "too_close_to_tell": 3}, "mean_difference": 0.07, "mean_absolute_difference_as_percent_of_the_mean_size": 0.0, "mean_absolute_difference_in_changes_between_members_as_percent_of_their_mean_size": 3.7}, "PBEsol against r²SCAN": {"on_each_member's_sign": {"agree": 4, "disagree": 0}, "on_each_pair's_order": {"agree": 3, "disagree": 0, "too_close_to_tell": 3}, "mean_difference": 0.0175, "mean_absolute_difference_as_percent_of_the_mean_size": 0.0, "mean_absolute_difference_in_changes_between_members_as_percent_of_their_mean_size": 5.8}}}]}